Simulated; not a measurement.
{"formula": "Cs3Sn2Br3Cl4", "space_group": "Immm", "property": "refractive index and optical absorption", "method": {"name": "r²SCAN+rVV10 by independent particles, moved to HSE06's gap, without excitons, local fields, phonons or spin–orbit coupling", "program": "dft", "known_error": "In our tests on 54 crystals with direct gaps over 1.2 eV, it missed the refractive index measured below the gap by 3% on average, while Abbe numbers were about a quarter too high, and absorption near the edge was often only half the measured."}, "notes": ["The onsets share the error of HSE06's gap. In our tests on 31 oxides and halides of Zn, Cd, Ga, In, Ge, Sn or Sb, HSE06's gap was nearly always narrower than the measured one, by 0.55 eV on average.", "If this is a halide perovskite, its gap with the coupling is far too narrow: in our tests by 0.5 eV with germanium, and in static cubic cells by 1.1 to 2.1 with tin and 1.5 with lead.", "Coordinates of k are in the reciprocal axes of the conventional cell.", "The remaining notes are on the crystal's structure and ground state.", "With spin–orbit coupling a gap in r²SCAN+rVV10 is usually too narrow, so it needn't be nearer the real one than the gap without."], "caution": "Some of these results are doubtful; see the notes after them.", "structure": {"cell": {"a": 5.518, "b": 5.768, "c": 28.648}, "sites": [["Cs", "2a", 0, 0, 0], ["Cs", "4i", 0, 0, 0.1828], ["Sn", "4i", 0, 0, 0.3961], ["Br", "2c", 0.5, 0.5, 0], ["Br", "4j", 0.5, 0, 0.0973], ["Cl", "4i", 0, 0, 0.3009], ["Cl", "4j", 0.5, 0, 0.3964]], "relaxed_in": "r²SCAN+rVV10", "starting_structure": "a calculated one from the Alexandria database"}, "values": {"refractive_index_at_long_wavelengths": 2.13, "electronic_permittivity": 4.55, "refractive_index_at_589_nm": 2.33, "refractive_index_at_589_nm_by_polarisation": {"along a": 2.2, "along b": 2.61, "along c": 2.15}, "birefringence_at_long_wavelengths": 0.351, "birefringence_at_589_nm": 0.462, "abbe_number": null, "onset_of_direct_absorption_at_1_per_μm_eV": 1.39, "onset_above_band_gap_eV": 0.0, "onset_of_direct_absorption_at_10_per_μm_eV": 2.27, "direct_absorption_at_589_nm_per_μm": 5.6, "efficiency_of_an_ideal_solar_cell_0.5_μm_thick_by_direct_absorption_percent": 33.2}, "ground_state": {"method": "r²SCAN+rVV10", "program": "dft", "energy_above_hull_meV_per_atom": 30, "magnetic_order": "none"}, "notes_on_the_results": {"notes": ["Every transition is moved up by 0.33 eV, which makes the least direct gap 1.39 eV, as in HSE06. That is also its band gap.", "The transition across r²SCAN+rVV10's least direct gap, at the zone-boundary point k = (0.5, 0.5, 0), is allowed: its Kane energy 2|p|²/m is 3.96 eV, as a mean over polarisations (0.06 along a, 12 along b and 0.00 along c).", "Some polarisation reaches 1 per μm at 1.39 eV, and at 2.26 eV all of them do, a spread of 0.87 eV. By axis, it is first reached at 1.63 eV along a, 1.39 eV along b and 2.26 eV along c.", "Up to 8 eV, the mean ε₂, smoothed by 0.1 eV, has peaks of 2.9 at 3.0 eV, 2.9 at 3.8 eV and 2.5 at 6.0 eV.", "Light of 589 nm lies above the direct gap, so the index there is the real part of a complex one, which we haven't tested and which can change fast with the wavelength. The mean index rises by 0.0062 from 656 to 486 nm, for an Abbe number of 215.9, which doesn't count, since the crystal absorbs at or near those wavelengths.", "Sunlight (AM1.5G) offers 33.3 mA/cm² above the band gap of 1.39 eV, of which a film 500 nm thick on a mirror, with no reflection at its front, absorbs 33.0. With only the radiative loss of a perfect absorber with that gap, a film's efficiency would be 33.2%.", "Spin–orbit coupling, which is left out, narrows the least direct gap by 0.14 eV, and may move the onsets by as much.", "The remaining notes are on the crystal's structure and ground state.", "At its size, the gap in r²SCAN+rVV10 is typically 20 to 40% too narrow, by our tests, and can be under half the real one."]}, "run_times": {"this_property": ["HSE06 single point with band energies (12 atoms, 35 k-points, bands at 2 k-points): 34 s on 16 vCPUs (Intel Xeon).", "r²SCAN+rVV10 single point with independent-particle optics (12 atoms, 35 k-points, 129 bands, k·p interpolation between the k-points): 73 s on 4 vCPUs (Intel Xeon).", "r²SCAN+rVV10 single point with independent-particle optics (12 atoms, 35 k-points, 1 k-point for the optics, 22 empty bands): 42 s on 4 vCPUs (Intel Xeon).", "Together these used 17 vCPU-minutes."]}}